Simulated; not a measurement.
{"formula": "Cs3Tl2PuO6", "space_group": "C2/m", "property": "effective masses", "method": {"name": "r²SCAN without spin–orbit coupling or phonons, as the bare bands' conductivity masses, averaged over each edge's carriers at 300 K", "program": "The DFT code and BoltzTraP2 26.3.1", "known_error": "We have no test on magnets or on bands as narrow as its electrons', whose masses depend strongly on the functional, and whose real carriers often hop as small polarons."}, "notes": ["A carrier's mass is the harmonic mean over directions.", "The distance to the next band is the least at one k-point, among the states within 0.1 eV of the edge.", "A density-of-states mass is that of one band with both spins which would hold as many carriers.", "The moments are held in their order, which a real crystal may have lost at 300 K. Another order, even of nearly the same energy, can halve or double a heavy mass.", "Values are capped at 50 mₑ. A heavier mass is only rough, and the interpolation's noise can make it far too light.", "In reality an actinide's 5f bands are much changed by spin–orbit coupling and by correlation, which are left out, so the figures for any edge that is made of them are only a rough guide.", "Coordinates of k are in the reciprocal axes of the conventional cell.", "The remaining notes are on the crystal's structure and ground state.", "A partly filled 5f shell has several states in r²SCAN, and a calculation can end in one that is up to 0.1 eV per atom above the lowest, with another gap and another ranking of the magnetic orders.", "r²SCAN puts the filled 5f levels of plutonium too high and the empty ones too low, so the real gap may be much wider than r²SCAN's, as it was by 1.5 to 2 eV in our tests of three dioxides.", "With spin–orbit coupling a gap in r²SCAN is usually too narrow, so it needn't be nearer the real one than the gap without.", "r²SCAN can choose the wrong magnetic order, or give one to a crystal that really has none."], "caution": "The crystal's structure or ground state is in some doubt; see the notes after the results.", "structure": {"cell": {"a": 7.151, "b": 11.423, "c": 6.955, "beta": 110.97}, "sites": [["Cs", "2a", 0, 0, 0], ["Cs", "4g", 0, 0.3242, 0], ["Tl", "4h", 0, 0.1864, 0.5], ["Pu", "2d", 0, 0.5, 0.5], ["O", "4i", 0.3505, 0, 0.6813], ["O", "8j", 0.1812, 0.3694, 0.6799]], "relaxed_in": "r²SCAN", "starting_structure": "a calculated one from the Alexandria database"}, "values": {"electron_mass_mₑ": 6.0, "electron_masses_by_direction_mₑ": {"at 8° from a": 2.9, "at 8° from the normal to the ab plane": 6.9, "along b": "over 50"}, "electron_density_of_states_mass_mₑ": 5.7, "effective_density_of_conduction_states_at_300_K_per_cm3": 3.4e+20, "conduction_bottom_at": "zone-boundary point k = (0.5, 0.5, 0)", "distance_to_the_next_conduction_band_of_its_spin_eV": 0.07, "distance_to_the_conduction_bottom_of_the_other_spin_eV": 0.13, "hole_mass_mₑ": 2.5, "hole_masses_by_direction_mₑ": {"at 7° from [10−1]": 1.3, "along b": 4.7, "at 9° from [101]": 4.9}, "hole_density_of_states_mass_mₑ": 4.2, "effective_density_of_valence_states_at_300_K_per_cm3": 2.2e+20, "valence_top_at": "zone-boundary point k = (0.5, 0.5, 0)", "distance_to_the_next_valence_band_of_its_spin_eV": 0.03, "distance_to_the_valence_top_of_the_other_spin_eV": 0.02}, "ground_state": {"method": "r²SCAN", "program": "dft", "energy_above_hull_meV_per_atom": 62, "magnetic_order": "ferromagnetic", "kind_of_order_is_decided_in_this_method": false}, "notes_on_the_results": {"notes": ["Electrons, whose edge lies at the zone-boundary point k = (0.5, 0.5, 0): 2.90 mₑ at 8° from a, 6.93 at 8° from the normal to the ab plane and 120 along b, with a harmonic mean of 6.04. Their density-of-states mass, that of one band with both spins which would hold as many carriers as all their valleys do, is 5.66 mₑ. At the edge's own wavevector, the next band of its spin lies 0.22 eV higher. Among the states within 0.1 eV of the edge, that vertical distance falls to about 0.07 eV. The other spin's edge lies about 0.13 eV higher.", "The remaining notes are on the crystal's structure and ground state.", "The ground state's moments on plutonium are the spins alone, without the orbital moments that spin–orbit coupling brings. The real moments on plutonium, and their order, may be quite different, or they may vanish.", "The magnetic order is undecided, since the lowest states are too close to rank with confidence."]}, "run_times": {"this_property": ["r²SCAN single point with band energies, 5 runs (12 atoms, 160 k-points, spin-polarised): from 65 s (bands at 288 k-points) to 1.8 min (bands at 320 k-points) on 16 vCPUs (Intel Xeon), summing to 6.6 min.", "BoltzTraP2, band interpolation and Boltzmann transport (12 atoms, 17 bands, 596 irreducible k-points): 10 s on 4 vCPUs (AMD EPYC).", "Together these used 1.8 vCPU-hours."]}}